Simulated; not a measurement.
{"formula": "Ag2NCl3", "space_group": "C2/m", "property": "refractive index and optical absorption", "method": {"name": "r²SCAN+rVV10 by independent particles, moved to HSE06's gap, without excitons, local fields, phonons or spin–orbit coupling", "program": "dft", "known_error": "In our tests on 54 crystals with direct gaps over 1.2 eV, it missed the refractive index measured below the gap by 3% on average, while Abbe numbers were about a quarter too high, and absorption near the edge was often only half the measured."}, "notes": ["Local fields, which are strong in a molecule or a molecular ion, would lower the index most along its bonds, and can halve the birefringence.", "The onsets share the error of HSE06's gap. In our tests on 80 compounds of Cu or Ag, HSE06 missed the measured gap by 0.35 eV on average, and was usually too narrow.", "Coordinates of k are in the reciprocal axes of the conventional cell.", "The remaining notes are on the crystal's structure and ground state.", "r²SCAN+rVV10 puts Cu's and Ag's filled d levels too high, so such a compound's gap is typically 1 to 2 eV too narrow, and can close."], "caution": "Some of these results are doubtful; see the notes after them.", "structure": {"cell": {"a": 12.175, "b": 5.692, "c": 7.9, "beta": 96.79}, "sites": [["Ag", "4i", 0.1374, 0, 0.4231], ["Ag", "4i", 0.2604, 0, 0.8458], ["N", "4i", 0.4552, 0, 0.0019], ["Cl", "4i", 0.0599, 0, 0.7096], ["Cl", "4i", 0.1901, 0, 0.1266], ["Cl", "4i", 0.3375, 0, 0.5667]], "relaxed_in": "r²SCAN+rVV10", "starting_structure": "a calculated one from the Alexandria database"}, "values": {"refractive_index_at_long_wavelengths": 3.82, "electronic_permittivity": 16.7, "refractive_index_at_589_nm": 0.8, "refractive_index_at_589_nm_by_polarisation": {"at 35° from a": 0.45, "at 29° from c": 0.13, "along b": 1.83}, "birefringence_at_long_wavelengths": 3.528, "birefringence_at_589_nm": 1.701, "abbe_number": null, "onset_of_direct_absorption_at_1_per_μm_eV": 0.58, "onset_above_band_gap_eV": 0.14, "onset_of_direct_absorption_at_10_per_μm_eV": 0.72, "direct_absorption_at_589_nm_per_μm": 30, "efficiency_of_an_ideal_solar_cell_0.5_μm_thick_by_direct_absorption_percent": 10.9}, "ground_state": {"method": "r²SCAN+rVV10", "program": "dft", "energy_above_hull_meV_per_atom": 36, "magnetic_order": "none"}, "notes_on_the_results": {"notes": ["Every transition is moved up by 0.25 eV, which makes the least direct gap 0.57 eV, as in HSE06. The band gap in HSE06 is 0.44 eV, and without phonons nothing is absorbed between the two.", "The transition across r²SCAN+rVV10's least direct gap, at a point near k = (0.01, 0.44, −0.49), is weak: its Kane energy 2|p|²/m is 0.03 eV, as a mean over polarisations. No transition at that point up to 3.0 eV higher has a mean Kane energy of 1 eV.", "Some polarisation reaches 1 per μm at 0.57 eV, and at 0.70 eV all of them do, a spread of 0.13 eV. The first polarisation lies at 35° from a and the last along b, 90° apart.", "Up to 8 eV, the mean ε₂, smoothed by 0.1 eV, has 5 peaks, of which the lowest in energy and the most prominent are 33 at 0.8 eV, 6.2 at 1.8 eV, 1.9 at 5.6 eV and 3.5 at 7.1 eV.", "Light of 589 nm lies above the direct gap, so the index there is the real part of a complex one, which we haven't tested and which can change fast with the wavelength. The mean index doesn't rise from 656 nm to 486, where it is 1.02 and 0.69, so it has no Abbe number.", "The mean indices, the absorption, its onsets and the efficiency are from n and k averaged over the three principal polarisations, whose permittivities are the eigenvalues of the complex tensor. The electronic permittivity is the mean of those eigenvalues in the static limit, and so needn't be the mean index squared. At 589 nm the three polarisations have indices of 0.13, 0.45 and 1.83, and coefficients 4πk/λ of 42, 47 and 0.67 per μm. The onsets that are given for single polarisations are for linear ones, which needn't be these. Where the polarisations differ much, a real film or powder can be far from their mean, depending on its grains' size and orientation. For the first polarisation, ε₁ is negative, and a flat face would reflect 90% of the light, so the coefficient says how fast light dies away inside the crystal, and not how much of a beam is absorbed. For the second polarisation, ε₁ is negative, and a flat face would reflect 74% of the light, so the coefficient says how fast light dies away inside the crystal, and not how much of a beam is absorbed. Strong transitions at lower photon energies push at least one polarisation's ε₁ near or below zero there. Local fields and those transitions' lifetimes would move and weaken that resonance, so the values at this wavelength are only rough.", "Sunlight (AM1.5G) offers 66.8 mA/cm² above the band gap of 0.44 eV, of which a film 500 nm thick on a mirror, with no reflection at its front, absorbs 63.0 by direct transitions. With only the radiative loss of a perfect absorber with that gap, a film's efficiency would be 10.9%.", "Where absorption is strong near so narrow a direct gap, a small error in that gap changes the index greatly, even at long wavelengths. So the index, the permittivity and any birefringence may be far off.", "The remaining notes are on the crystal's structure and ground state.", "The crystal's relaxation began in space group P-1 with 12 atoms in the primitive cell, and ended within 0.03 Å of the higher symmetry of space group C2/m.", "The crystal's strongest bonds, judged by their lengths, formed layers before its relaxation, and now form a three-dimensional network."]}, "run_times": {"this_property": ["HSE06 single point with band energies, 2 runs (12 atoms, 60 k-points): 42 s (bands at 9 k-points) and 44 s (bands at 14 k-points) on 16 vCPUs (Intel Xeon).", "HSE06 single point (12 atoms, 60 k-points): 38 s on 16 vCPUs (Intel Xeon).", "r²SCAN+rVV10 single point with independent-particle optics (12 atoms, 140 k-points, 115 bands, k·p interpolation between the k-points): 40 s on 16 vCPUs (Intel Xeon).", "r²SCAN+rVV10 single point with independent-particle optics (12 atoms, 140 k-points, 1 k-point for the optics, 16 empty bands): 26 s on 16 vCPUs (Intel Xeon).", "Together these used 51 vCPU-minutes."]}}